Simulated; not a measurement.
{"formula": "Rb2PuCl5", "space_group": "Pnma", "property": "surface energy and band edges", "of": {"face": "(1 0 0)", "termination": "Cl, with Cl at 0.24 Å and 2 Rb at 0.42 Å beneath it as cut"}, "method": {"name": "r²SCAN+rVV10 on a slab, with HSE06 for the band edges that are marked so", "program": "dft", "known_error": "Magnets with a gap are untested, and on ten faces of other crystals ionisation energies were on average 0.8 eV too low in r²SCAN and 0.4 eV off in HSE06, and up to 1.7 and 1.1 too low."}, "notes": ["The slab was started in the crystal's magnetic order, and no other was tried at the face.", "Its f electrons can settle in other orbitals than the crystal's, which isn't checked directly. In our tests that moved a metal's surface energy by about 0.1 J/m², and made an oxide's far too high.", "The band edges are the crystal's own, and leave out the face's states in the gap.", "The moments are sizes, for each element's outermost atoms, however deep those lie. Each is within a sphere whose radius is about 0.4 of its atom's shortest bond, so a change in that bond at the face changes the value by that alone.", "The cut breaks 16.7 Rb–Cl (3.24 to 3.46 Å) bonds per nm², for the two new faces together.", "The slab's atoms weren't shaken in DFT, so any distortion that orders the orbitals at the face may have been missed. In our tests with a U on six faces whose ions have a choice of orbitals, shaking lowered two surface energies, by 12 and 23%.", "The slab is bare and stoichiometric. A learned potential (PET-OMat) chose its cut and starting positions, from which r²SCAN+rVV10 relaxed it, with its middle held. A reconstruction may have been missed.", "The remaining notes are on the crystal's structure and ground state.", "A partly filled 5f shell has several states in r²SCAN, and a calculation can end in one that is up to 0.1 eV per atom above the lowest, with another gap and another ranking of the magnetic orders.", "r²SCAN puts the filled 5f levels of plutonium too high and the empty ones too low, so the real gap may be much wider than r²SCAN's, as it was by 1.5 to 2 eV in our tests of three dioxides.", "With spin–orbit coupling a gap in r²SCAN+rVV10 is usually too narrow, so it needn't be nearer the real one than the gap without.", "r²SCAN+rVV10 can choose the wrong magnetic order, or give one to a crystal that really has none."], "caution": "The crystal's structure or ground state is in some doubt; see the notes after the results.", "values": {"surface_energy_J_per_m2": 0.29, "ionisation_energy_eV": 4.58, "electron_affinity_eV": 3.61, "ionisation_energy_hse06_eV": 6.04, "electron_affinity_hse06_eV": 2.56, "gap_at_face_eV": 0.86, "filled_surface_states_above_valence_top_eV": 0.1, "tensile_surface_stress_averaged_over_directions_N_per_m": 0.0, "outer_atoms_move_out_from_slab_middle_A": {"Cl": 0.0}, "moment_within_spheres_of_topmost_atoms_μB": {"Pu": 4.7}, "their_moment_within_spheres_in_the_crystal_μB": {"Pu": 4.72}}, "structure": {"cell": {"a": 12.874, "b": 8.959, "c": 8.035}, "sites": [["Rb", "8d", 0.169, 0.0078, 0.0642], ["Pu", "4c", 0.0035, 0.25, 0.5656], ["Cl", "4c", 0.009, 0.25, 0.9133], ["Cl", "4c", 0.1831, 0.25, 0.3848], ["Cl", "4c", 0.2982, 0.25, 0.8478], ["Cl", "8d", 0.0715, 0.5405, 0.6686]], "relaxed_in": "r²SCAN+rVV10", "starting_structure": "a calculated one from the Materials Project", "slab": {"atoms": 64, "thickness_A": 25.7, "surface_cell": {"a": 8.03, "b": 8.96, "gamma": 90.0}}}, "ground_state": {"method": "r²SCAN+rVV10", "program": "dft", "energy_above_hull_meV_per_atom": 0, "magnetic_order": "ferromagnetic", "kind_of_order_is_decided_in_this_method": false}, "notes_on_the_results": {"notes": ["The values leave out spin–orbit coupling, which takes the crystal's gap from 0.96 to 0.78 eV, and can move both band edges.", "The remaining notes are on the crystal's structure and ground state.", "The ground state's moments on plutonium are the spins alone, without the orbital moments that spin–orbit coupling brings. The real moments on plutonium, and their order, may be quite different, or they may vanish.", "The magnetic order is undecided, since the lowest states are too close to rank with confidence.", "The ground state's band edges weren't searched for again with spin–orbit coupling, so its gap with that may be too wide."]}, "run_times": {"this_property": ["The learned potential PET-OMat, first guess at the structure, which DFT may not use (32 atoms): 11 s on 4 vCPUs (AMD EPYC).", "The learned potential PET-OMat, screening and relaxations of candidate slabs, 4 runs (at most 96 atoms): from 66 s (1 face) to 8.2 min (13 faces) on 16 vCPUs (AMD EPYC), summing to 13 min.", "r²SCAN+rVV10 relaxation in a fixed cell, 6 runs (spin-polarised, cell with vacuum): from 6.0 min (32 atoms, 9 k-points, 4 steps) to 1.9 h (64 atoms, 6 k-points, 12 steps) on 16 vCPUs (AMD EPYC), summing to 4.4 h.", "r²SCAN+rVV10 relaxation in a fixed cell (96 atoms, 6 k-points, spin-polarised, cell with vacuum, 3 steps): 32 min on 32 vCPUs (Intel Xeon).", "r²SCAN+rVV10 single point, with its SCF unconverged, 2 runs (64 atoms, 8 k-points, spin-polarised, cell with vacuum): 48 to 56 min each on 16 vCPUs.", "r²SCAN+rVV10 single point, 4 runs (spin-polarised, cell with vacuum): from 25 min (96 atoms, 12 k-points) to 82 min (64 atoms, 8 k-points) on 32 vCPUs, summing to 3.5 h.", "r²SCAN+rVV10 single point, 9 runs (spin-polarised): from 90 s (32 atoms, 48 k-points) to 21 min (64 atoms, 16 k-points, cell with vacuum) on 16 vCPUs, summing to 68 min.", "r²SCAN+rVV10 single point with band energies, 2 runs (96 atoms, spin-polarised, cell with vacuum): 33 min (12 k-points, bands at 14 k-points) and 37 min (8 k-points, bands at 17 k-points) on 32 vCPUs (Intel Xeon).", "r²SCAN+rVV10 single point with band energies, 3 runs (spin-polarised): from 75 s (32 atoms, 8 k-points, bands at 1 k-point) to 33 min (64 atoms, 16 k-points, bands at 16 k-points, cell with vacuum) on 16 vCPUs, summing to 37 min.", "HSE06 single point with band energies, 2 runs (32 atoms, 8 k-points, bands at 1 k-point, spin-polarised): 8.3 to 11 min each on 32 vCPUs (AMD EPYC).", "PBEsol+U single point, 2 runs (32 atoms, 4 k-points, spin-polarised): 26 to 51 s each on 4 vCPUs (AMD EPYC).", "PBEsol+U search for the lowest filling of the orbitals (32 atoms, 4 k-points, spin-polarised, light settings): 3.7 min on 4 vCPUs (AMD EPYC).", "HSE06 single point, with its SCF unconverged, 2 runs (64 atoms, 4 k-points, spin-polarised, cell with vacuum): 13 to 27 min each on 32 vCPUs.", "HSE06 single point, out of memory (64 atoms, 4 k-points, spin-polarised, cell with vacuum): 24 s on 32 vCPUs (Intel Xeon).", "HSE06 single point, unfinished (64 atoms, 4 k-points, spin-polarised, cell with vacuum): 5.0 h on 32 vCPUs (AMD EPYC).", "HSE06 single point (32 atoms, 4 k-points, spin-polarised, cell with vacuum): 54 min on 16 vCPUs (AMD EPYC).", "Together these used 504 vCPU-hours.", "These runs were for 4 cuts of its faces together."]}}